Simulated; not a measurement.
{"formula": "Sr", "space_group": "Fm-3m", "property": "the elastic constants, and the bulk, shear and Young's moduli", "method": {"name": "small strains, starting from the crystal as relaxed in r²SCAN", "program": "VASP 6.6.1", "run_in": "r²SCAN", "as_run": ["VASP strained the relaxed crystal, in r²SCAN."], "in_general": "The cell is strained slightly along each independent direction, its atoms are relaxed, and the elastic constants are read from the stresses, in the ground state's own method and magnetic order. The moduli are Hill's means for a dense polycrystal at 0 K. They say how a perfect crystal gives at first, and nothing of when it yields or breaks. Our DFT code, VASP or ABINIT gives the forces and stresses, and our own scripts fit the constants to them. Outside our DFT code they also relax the atoms, and they correct VASP's stress for its cutoff."}, "notes": ["VASP strained the relaxed crystal, in r²SCAN."], "caution": "Some of these results are doubtful; see the notes after them.", "structure": {"cell": {"a": 6.097}, "sites": [["Sr", "4a", 0, 0, 0]], "relaxed_in": "r²SCAN", "starting_structure": "a measured one from the Crystallography Open Database"}, "values": {"bulk_modulus_in_GPa": 12, "shear_modulus_in_GPa": 4, "Young's_modulus_in_GPa": 12}, "notes_on_the_results": {"notes": ["Elastic constants in GPa (atoms relaxed under strains of about 2%): C₁₁ = 14.5, C₁₂ = 10.3, C₄₄ = 7.4.", "A polycrystal, by Hill's mean: bulk modulus 11.7 GPa, shear modulus 4.5 GPa, Young's modulus 11.9 GPa, Poisson's ratio 0.33. The crystal is so anisotropic that the mean is only a rough guide, since Reuss's and Voigt's bounds put the shear modulus between 3.7 and 5.3 GPa."]}, "run_times": {"this_calculation": ["The learned potential PET-OMat, finite-difference Hessian to precondition DFT's relaxation, 2 runs (1 atom): 1 s each on 4 vCPUs (Intel Xeon).", "VASP, r²SCAN relaxation in a fixed cell for the elastic constants, 2 runs (1 atom, 19×19×19 k-mesh, 1 step): 1.9 to 2.5 min each on 16 vCPUs (AMD EPYC).", "Together these used 72 vCPU-minutes."]}}